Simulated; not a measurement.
{"formula": "Sn(SCN)2", "space_group": "P-1", "property": "Bader charges", "method": {"name": "r²SCAN+rVV10, with Bader's analysis of the density", "program": "our DFT code", "known_error": "In our tests on over 100 crystals, our DFT code's and VASP's mean charges of an element differed by 0.01 e in the median, and by about 0.3 e at most, in perchlorates, where our DFT code's match a calculation with all the electrons."}, "notes": ["A Bader charge is not an oxidation state: in a salt it's usually smaller, and in an alloy it also counts how the atoms share the space.", "Our own script averages the atoms' charges, and gives any maximum of the density on a bond between two like atoms of a non-metal or metalloid to those atoms.", "The values leave out spin–orbit coupling.", "The remaining notes are on the crystal's structure and ground state.", "The gap in r²SCAN+rVV10 is typically 20 to 30% too narrow, by our tests."], "structure": {"cell": {"a": 4.824, "b": 5.678, "c": 10.234, "alpha": 100.25, "beta": 96.84, "gamma": 93.66}, "sites": [["Sn", "2i", 0.1782, 0.1993, 0.2446], ["C", "2i", 0.1845, 0.3991, 0.8719], ["C", "2i", 0.2027, 0.748, 0.4999], ["N", "2i", 0.0809, 0.7737, 0.5935], ["N", "2i", 0.1402, 0.5904, 0.8498], ["S", "2i", 0.2619, 0.1399, 0.9038], ["S", "2i", 0.3826, 0.7175, 0.3753]], "relaxed_in": "r²SCAN+rVV10", "starting_structure": "a measured one from the Crystallography Open Database"}, "values": {"mean_charges_e": {"Sn": 1.36, "C": 0.55, "N": -1.46, "S": 0.23}, "mean_basin_volumes_Å3": {"Sn": 24.2, "C": 10.8, "N": 18.3, "S": 27.0}}, "ground_state": {"method": "r²SCAN+rVV10", "program": "our DFT code", "energy_above_hull_meV_per_atom": 360, "magnetic_order": "none"}, "run_times": {"this_property": ["Our DFT code, r²SCAN+rVV10 single point with Bader charges (14 atoms, 144 k-points): 13 s on 16 vCPUs (AMD EPYC)."]}}